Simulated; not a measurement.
{"formula": "V2Ru2Ge", "space_group": "R-3m", "property": "relaxed structure and formation energy", "method": {"name": "r²SCAN", "program": "dft", "known_error": "On alloys and other crystals with few anions or none in our tests, it missed measured formation enthalpies by 0.05 eV per atom and volumes by 1.5% on average. Its competing phases and elements may have used one too. Put on one zero, their energies agreed within 0.13 meV per atom in nine of ten, but about one magnetic run in fifty ended in another state."}, "notes": ["A learned potential took the relaxation's first steps, and DFT finished it. No distortion of lower symmetry was looked for, except any that an order of spins or orbitals brings, so the crystal may be unstable against one.", "The hull is built from a list of measured and predicted phases of these elements, in the same method. Most of those were relaxed by a learned potential and then loosely by DFT, which in a few left the potential's cell as it was.", "In our tests the cohesive energies of 22 transition metals missed by 0.4 eV per atom on average, and a compound carries its elements' errors in proportion.", "The states at the Fermi level are averaged over about 0.1 eV.", "The formation energy is relative to bcc V, hcp Ru and diamond Ge.", "Our list of phases has no other structure of this formula, so none was compared."], "values": {"formation_energy_eV_per_atom": -0.415, "energy_above_hull_meV_per_atom": 6, "cohesive_energy_eV_per_atom": 5.58, "band_gap_eV": 0.0, "states_at_fermi_level_per_eV_per_atom": 0.44, "unenhanced_sommerfeld_coefficient_mJ_per_K2_per_mol_of_atoms": 1.05, "density_g_per_cm3": 9.44, "volume_Å3_per_atom": 13.25, "magnetic_order": "none", "dimensions_of_bonding": 3, "is_polar": false, "nearest_neighbours_Å": {"Ru–Ge": 2.56, "V–Ru": 2.56}, "neighbours": {"V": "7 Ru (3 at 2.56, 1 at 2.61 and 3 at 3.00 Å), 3 V at 2.57 Å and 4 Ge (1 at 2.66 and 3 at 2.97 Å)", "Ru": "3 Ge at 2.56 Å, 7 V (3 at 2.56, 1 at 2.61 and 3 at 3.00 Å) and 4 Ru (1 at 2.68 and 3 at 2.96 Å)", "Ge": "6 Ru at 2.56 Å and 8 V (2 at 2.66 and 6 at 2.97 Å)"}, "lowest_mixture_of_other_formulas": [{"formula": "Ru2VGe", "space_group": "Fm-3m", "share_of_atoms": 0.622, "formation_energy_eV_per_atom": -0.42, "structure_is_from": "the Materials Project"}, {"formula": "V2Ru", "space_group": "I4/mmm", "share_of_atoms": 0.2, "formation_energy_eV_per_atom": -0.374, "structure_is_from": "OQMD"}, {"formula": "V5RuGe2", "space_group": "P-4m2", "share_of_atoms": 0.178, "formation_energy_eV_per_atom": -0.476, "structure_is_by_analogy": true}], "energy_above_that_mixture_meV_per_atom": 6}, "structure": {"cell": {"a": 4.165, "c": 13.235}, "sites": [["V", "6c", 0, 0, 0.2013], ["Ru", "6c", 0, 0, 0.3987], ["Ge", "3a", 0, 0, 0]], "relaxed_in": "r²SCAN", "before_relaxation": {"source": "a calculated one from the Alexandria database", "space_group": "R-3m", "cell": {"a": 4.197, "c": 13.329}, "sites": [["V", "6c", 0, 0, 0.2003], ["Ru", "6c", 0, 0, 0.3991], ["Ge", "3a", 0, 0, 0]]}}, "notes_on_the_results": {"notes": ["The relaxed crystal is itself among the listed phases, one from Alexandria.", "No lower state came from starting with parallel or opposed spins."]}, "run_times": {"relaxation_and_ground_state": ["The learned potential PET-OMat, first guess at the structure, which DFT may not use (5 atoms): 10 s on 4 vCPUs (AMD EPYC).", "r²SCAN single point, 11 runs: from 8 s (5 atoms, 675 k-points, light settings) to 25 s (10 atoms, 392 k-points, spin-polarised, light settings) on 4 vCPUs (AMD EPYC), summing to 2.4 min.", "r²SCAN single point, 2 runs (10 atoms, spin-polarised, light settings): 11 s (392 k-points) and 12 s (350 k-points) on 16 vCPUs (AMD EPYC).", "r²SCAN relaxation (5 atoms, 675 k-points, 6 steps): 14 s on 4 vCPUs (AMD EPYC).", "r²SCAN single point with band energies (5 atoms, 675 k-points, bands at 317 k-points): 15 s on 4 vCPUs (AMD EPYC).", "Together these used 18 vCPU-minutes."]}}